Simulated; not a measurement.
{"subject": "Diffusion of one Mo adatom on Cu(111) with a quarter monolayer of O", "series": ["Adatoms on Cu(111) with a quarter monolayer of O, in which the adatom changes", "Mo adatoms on Cu(111), with a quarter monolayer of an adsorbate, in which the adsorbate changes"], "substrate": "The cell has Cu₆₄O₄ and one adatom, in 10.07 × 10.07 Å at 60°, and is 22.9 Å high. It was cut from the fcc crystal (a = 3.561 Å in r²SCAN+rVV10), with close-packed rows along x, and its lowest 32 atoms are held. The added element's arrangement is a chosen model, p(2×2) and begun in the fcc hollows, and wasn't compared with others, such as mixed, clustered or misfitted ones. The clean slab was relaxed in each semilocal method, also from one random shake, which found nothing lower by over 0.02 eV. No other reconstruction was tried, whatever the real face does.", "method": {"r²SCAN+rVV10": "Plane-wave PAW in the DFT code, with a cutoff of 570 eV (the middle of a smooth one), 3 × 3 k-points centred on Γ, Gaussian smearing of 0.15 eV extrapolated to zero, and a dipole correction. Sites and saddles were run without spin, unless a test of each found a lower magnetic state. Each site and saddle is converged to 0.03 eV/Å on DFT's own forces, and each saddle's DFT curvature along its path is negative or nearly zero, unless a doubt says otherwise. Forces had an SCF tolerance of 1e-6 eV an atom, which is looser than the default. Each energy had the default, and the program's search for lower electronic states.", "PBEsol": "Converged in the same way at its own lattice constant (+0.1%), with a cutoff of 510 eV. Its points began at r²SCAN+rVV10's, and it had no search of its own for other sites or paths.", "RPBE": "Converged in the same way at its own lattice constant (+3.2%), with a cutoff of 510 eV. r²SCAN+rVV10's points didn't give its barriers, so it had a search of its own, from those paths.", "search": "The learned potential PET-MAD-S v1.6.0, corrected to this case's 16 r²SCAN+rVV10 points, proposed the structures. From 9 unlike places it found 2 sites and traced 1 path between sites. Exchange with the surface's atoms isn't covered. Every energy here is DFT's, but which sites a saddle joins, and the stability of each point in other directions, rest on that corrected potential.", "left_out": "The energies have no zero-point or thermal part, and no spin–orbit coupling. The cell is neutral, and the surface has no defects but those named."}, "known_errors": ["No measurement on a strained, capped, alloyed or partly covered metal was compared. Against 87 measured barriers on flat faces, mostly of metals, r²SCAN+rVV10's median error is 26% (0.08 eV), more often too high than too low, which misses our mark of 20%. Between cases that share an adatom or a substrate and differ by over 0.1 eV, it has the right order in 169 of 186 pairs, with a mean error of 47% of the mean difference. The measurements have errors too, and those of different laboratories sometimes differ severalfold. On the 67 that all three have, the median errors are 25% in r²SCAN+rVV10, 26% in PBEsol and 19% in RPBE.", "Against 26 measured adsorption energies of metal atoms, nearly all on metals, r²SCAN+rVV10's median error is 26% (0.53 eV; always guessing the measured median gives 15%), and it binds too strongly in 21. That misses our mark of 10%.", "A harder search from other starts, begun on another potential, was made for 24 random cases of this sort. It changed none of 31 barriers by over 0.03 eV, and 2 more had a value in only one of the searches. Rearranged structures are only met by chance, and it met one over 0.1 eV below the usual search's lowest in 1 of those cases. In one its lowest site was 1.6 eV (20%) higher.", "In 15 random cases on flat metals, two more layers with a finer k-mesh and more vacuum changed barriers by a mean of 0.01 eV (2% of their mean size) and at most 0.03 eV, and adsorption energies by a mean of 0.04 eV (1% or less of their mean size) and at most 0.14 eV. In 1 case the larger cell gave no barrier. In one more the two cells' lowest sites were unlike structures, 2.8 eV apart.", "In 11 random cases on flat metals, a wider cell changed barriers by a mean of 0.01 eV (3% of their mean size) and at most 0.07 eV, and adsorption energies by a mean of 0.04 eV (1% of their mean size) and at most 0.11 eV. In one more the two cells' lowest sites were unlike structures, 1.1 eV apart."], "meanings": "An adsorption energy is from the clean slab and the free atom, and is negative where the atom binds. A barrier for hopping is the highest saddle on the lowest route that was found from the adatom's lowest site to a copy of it, less that site's energy. A structure counts as rearranged, and not as a site, if an atom of the slab has left its place, or if the adatom lies over 2 Å below where it would touch the slab from above (by covalent radii). The capping O isn't counted in that height, so a site may lie between the caps or under them. At a site the O may have moved to the next hollow, but not off the slab.", "doubts": ["Some of these results are doubtful; see the notes after them."], "energies_eV": {"adsorption energy": {"r²SCAN+rVV10": -7.493, "PBEsol": -8.584}, "adsorption energy in the rearranged structure": {"r²SCAN+rVV10": -7.819}}, "not_found": ["r²SCAN+rVV10 has no barrier for hopping in the easiest direction, as the paths that were tried lead down into a rearranged structure.", "RPBE has no barrier for hopping in the easiest direction, as the starts that were followed sank or reacted on the learned potential. That is no proof that DFT has no site on the surface."], "agreement_between_methods": ["The adsorption energy spans 1.091 eV among these 2 methods, or 14% of their mean size.", "They agree on the sign of each energy that more than one of them gives."], "sites_and_saddles_in_r²SCAN+rVV10": {"lowest site": {"nearest_neighbours_A": "3 O at 1.77, 1 Cu at 2.34", "height_over_the_clean_slab's_outermost_atom_A": 0.78, "most_displaced_atom_of_the_slab": "O, by 1.94 Å, with its neighbours 1 Mo at 1.77 Å", "adatom's_Bader_charge_e": 2.19, "adatom's_Hirshfeld_moment_muB": 0.0, "change_in_the_work_function_eV": -0.07, "atoms_around_the_adatom_A": "Mo 0.00 0.00 0.00; O 0.83 1.53 0.31; O 0.91 -1.49 0.31; O -1.74 -0.05 0.31; Cu 0.00 0.00 -2.34; Cu -2.44 -0.01 -1.65; Cu 1.23 -2.11 -1.66; Cu 1.21 2.12 -1.66; Cu -1.29 -2.18 -1.99; Cu -1.25 2.21 -1.99; Cu 2.54 -0.03 -1.99"}, "other site 1": {"energy_over_the_lowest_site_eV": 0.103, "nearest_neighbours_A": "3 O at 1.77, 3 Cu at 2.57", "height_over_the_clean_slab's_outermost_atom_A": 0.98, "most_displaced_atom_of_the_slab": "O, by 1.52 Å, with its neighbours 1 Mo at 1.77 Å", "adatom's_Bader_charge_e": 2.07, "adatom's_Hirshfeld_moment_muB": 0.0, "change_in_the_work_function_eV": -0.43, "atoms_around_the_adatom_A": "Mo 0.00 0.00 0.00; O 0.00 -1.77 0.03; O 1.53 0.89 0.03; O -1.53 0.88 0.03; Cu 1.32 0.76 -2.07; Cu 0.00 -1.52 -2.07; Cu -1.32 0.76 -2.07; Cu 2.51 -1.45 -2.19; Cu 0.00 2.90 -2.19; Cu -2.52 -1.45 -2.19; Cu 0.00 0.00 -4.10"}, "rearranged structure": {"energy_over_the_lowest_site_eV": -0.326, "nearest_neighbours_A": "1 O at 1.69, 2 O at 1.78, 1 Cu at 2.51", "height_over_the_clean_slab's_outermost_atom_A": 1.04, "most_displaced_atom_of_the_slab": "O, by 2.71 Å, with its neighbours 1 Mo at 1.69 Å", "adatom's_Bader_charge_e": 2.22, "adatom's_Hirshfeld_moment_muB": 0.0, "change_in_the_work_function_eV": 0.25, "atoms_around_the_adatom_A": "Mo 0.00 0.00 0.00; O 0.93 0.54 1.31; O -0.16 -1.77 -0.14; O -1.60 0.76 -0.14; Cu 0.91 0.52 -2.28; Cu -1.74 0.51 -2.11; Cu -0.42 -1.77 -2.11; Cu -0.40 2.63 -2.22; Cu 2.08 -1.67 -2.22; Cu 2.12 2.65 -2.21; Cu 3.36 0.50 -2.21; Cu -2.93 -1.70 -2.24"}}, "clean_surface": {"work_function_eV": {"r²SCAN+rVV10": 5.8, "PBEsol": 5.77, "RPBE": 5.54}, "top_layer's_d_band_centre_from_the_Fermi_level_eV": {"r²SCAN+rVV10": {"Cu": -2.84}}}, "free_atom": {"moment_muB": {"r²SCAN+rVV10": 6.0, "PBEsol": 6.0, "RPBE": 6.0}}, "notes_on_the_results": {"doubts": ["The search met a structure in which the atom has gone beneath the surface, or displaced or reacted with its atoms, and which is 0.33 eV lower in r²SCAN+rVV10. So any barriers are those of a metastable adatom, and the barrier to that structure, which wasn't calculated, may be lower."]}, "run_times": ["r²SCAN+rVV10 relaxation of a bulk metal in the DFT code (1 atoms): 8 s on 8 vCPUs (AMD EPYC).", "r²SCAN+rVV10 relaxation of a clean slab (68 atoms): 460 s on 16 vCPUs (AMD EPYC).", "search for sites and paths on the learned potential PET-MAD-S v1.6.0 (69 atoms): 330 s on 8 vCPUs (AMD EPYC).", "r²SCAN+rVV10 single points that steer the search in the DFT code, 2 runs (69 atoms): 463 to 623 s each on 16 vCPUs (AMD EPYC 9755).", "search for sites and paths on the learned potential PET-MAD-S v1.6.0, corrected to the DFT points so far, 6 runs (69 atoms): 61 to 789 s each on 8 vCPUs (AMD EPYC, Intel Xeon).", "r²SCAN+rVV10 points that settle a minimum, and its search for lower states, in the DFT code, 3 runs (69 atoms): 772 to 2,055 s each on 16 vCPUs (AMD EPYC, Intel Xeon).", "r²SCAN+rVV10 points that settle a saddle, and its search for lower states, in the DFT code (69 atoms): 431 s on 16 vCPUs (Intel Xeon).", "r²SCAN+rVV10 single point of a clean slab, with the search for lower states, in the DFT code (68 atoms): 408 s on 16 vCPUs (AMD EPYC).", "r²SCAN+rVV10 states of a free atom in the DFT code (1 atoms): 34 s on 8 vCPUs (AMD EPYC).", "PBEsol relaxation of a bulk metal in the DFT code (1 atoms): 7 s on 8 vCPUs (AMD EPYC).", "PBEsol relaxation of a clean slab, 2 runs (68 atoms): 26 to 278 s each on 16 vCPUs (AMD EPYC).", "PBEsol single point of a clean slab, with the search for lower states, in the DFT code (68 atoms): 257 s on 16 vCPUs (AMD EPYC).", "PBEsol states of a free atom in the DFT code (1 atoms): 13 s on 8 vCPUs (AMD EPYC).", "PBEsol points that settle a minimum, and its search for lower states, in the DFT code (69 atoms): 300 s on 16 vCPUs (AMD EPYC).", "RPBE relaxation of a bulk metal in the DFT code (1 atoms): 6 s on 8 vCPUs (AMD EPYC).", "RPBE relaxation of a clean slab, 2 runs (68 atoms): 30 to 302 s each on 16 vCPUs (AMD EPYC).", "RPBE single point of a clean slab, with the search for lower states, in the DFT code (68 atoms): 376 s on 16 vCPUs (AMD EPYC).", "RPBE states of a free atom in the DFT code (1 atoms): 12 s on 8 vCPUs (AMD EPYC).", "RPBE points that settle a minimum, and its search for lower states, in the DFT code, 2 runs (69 atoms): 517 to 520 s each on 16 vCPUs (AMD EPYC, Intel Xeon).", "RPBE single points that steer the search in the DFT code (69 atoms): 43 s on 16 vCPUs (AMD EPYC)."]}